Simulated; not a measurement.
{"formula": "Sc4TiRu5", "space_group": "P4/mmm", "property": "electric field gradients and quadrupole couplings", "method": {"name": "r²SCAN", "program": "dft", "known_error": "In our tests on 74 crystals, 83 quadrupole couplings of various elements lay typically 10% from the measured ones, and within 25% four times in five, though small ones can be far off."}, "notes": ["The gradients are for atoms at rest. Vzz is the tensor's principal value of largest size. A coupling is the size of eQVzz/h, for the isotope's tabulated quadrupole moment Q (Stone, IAEA, INDC(NDS)-0833, 2021). A site's number counts its element's sites in the structure's order."], "caution": "Some of these results are doubtful; see the notes after them.", "values": {"sites": {"Sc1": {"Vzz_1e21_V_per_m2": -0.27, "asymmetry": 0.0, "Vzz_axis": "along c", "isotope": "45Sc", "quadrupole_coupling_size_MHz": 1.44, "highest_NQR_line_MHz": 0.308}, "Sc2": {"Vzz_1e21_V_per_m2": -0.08, "asymmetry": 0.0, "Vzz_axis": "along c", "isotope": "45Sc", "quadrupole_coupling_size_MHz": 0.444, "highest_NQR_line_MHz": 0.095}, "Ti": {"Vzz_1e21_V_per_m2": null}, "Ru1": {"Vzz_1e21_V_per_m2": 0.3, "asymmetry": 0.0, "isotope": "101Ru", "quadrupole_coupling_size_MHz": 3.39, "highest_NQR_line_MHz": 1.02}, "Ru2": {"Vzz_1e21_V_per_m2": -0.17, "asymmetry": 0.0, "isotope": "101Ru", "quadrupole_coupling_size_MHz": 1.88, "highest_NQR_line_MHz": 0.564}, "Ru3": {"Vzz_1e21_V_per_m2": null}}}, "structure": {"cell": {"a": 3.159, "c": 15.903}, "sites": [["Sc", "2g", 0, 0, 0.1976], ["Sc", "2g", 0, 0, 0.3991], ["Ti", "1a", 0, 0, 0], ["Ru", "1d", 0.5, 0.5, 0.5], ["Ru", "2h", 0.5, 0.5, 0.0921], ["Ru", "2h", 0.5, 0.5, 0.2971]], "relaxed_in": "r²SCAN", "starting_structure": "a calculated one from the Alexandria database"}, "ground_state": {"method": "r²SCAN", "program": "dft", "energy_above_hull_meV_per_atom": 5, "magnetic_order": "none"}, "notes_on_the_results": {"notes": ["In 10²¹ V/m², Vzz comes out as −0.07 (asymmetry 0.00) at Ti and +0.46 (asymmetry 0.00) at Ru3. That isn't given as a value, since it changes much with the k-points.", "At Sc2, a coarser mesh of k-points changes the gradient by 38%.", "At Ru1 and Ru2, a coarser mesh of k-points may change the gradient by up to a quarter, or by 0.04 × 10²¹ V/m² where it is small."]}, "run_times": {"this_property": ["r²SCAN single point with electric field gradients (10 atoms, 2,592 k-points): 17 s on 16 vCPUs (AMD EPYC).", "r²SCAN single point with electric field gradients (10 atoms, 1,176 k-points): 27 s on 4 vCPUs (AMD EPYC).", "Together these used 6.3 vCPU-minutes."]}}